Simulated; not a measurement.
{"formula": "CsCrTeO6", "space_group": "P312", "property": "relaxed structure and formation energy", "method": {"name": "r²SCAN", "program": "dft", "known_error": "On oxides and halides in our tests, it missed measured formation enthalpies by 0.07 eV per atom and volumes by 1% on average. Its competing phases and elements may have used any of our builds. Put on one zero, their energies agreed within 0.13 meV per atom in nine of ten, but about one magnetic run in fifty ended in another state."}, "notes": ["A learned potential took the relaxation's first steps, and DFT finished it. No distortion of lower symmetry was looked for, except any that an order of spins or orbitals brings, so the crystal may be unstable against one.", "The values with spin–orbit coupling rest on a further run, with no atom moved and the spins started along c. All the others leave it out.", "The hull is built from a list of measured and predicted phases of these elements, in the same method. Most of those were relaxed by a learned potential and then loosely by DFT, which in a few left the potential's cell as it was.", "In our tests the cohesive energies of 22 transition metals missed by 0.4 eV per atom on average, and a compound carries its elements' errors in proportion.", "Our list of phases has no other structure of this formula, so none was compared.", "Its gap is called direct or indirect in the zone of the magnetic cell, which is twice as large as the crystal's primitive cell and folds its bands.", "r²SCAN can choose the wrong magnetic order, or give one to a crystal that really has none."], "caution": "Some of these results are doubtful; see the notes after them.", "structure": {"cell": {"a": 5.116, "c": 6.72}, "sites": [["Cs", "1a", 0, 0, 0], ["Cr", "1d", "1/3", "2/3", 0.5], ["Te", "1f", "2/3", "1/3", 0.5], ["O", "6l", 0.0101, 0.4114, 0.6629]], "relaxed_in": "r²SCAN", "before_relaxation": {"source": "a calculated one from the Alexandria database", "space_group": "P312", "cell": {"a": 5.196, "c": 6.784}, "sites": [["Cs", "1a", 0, 0, 0], ["Cr", "1d", "1/3", "2/3", 0.5], ["Te", "1f", "2/3", "1/3", 0.5], ["O", "6l", 0.0091, 0.41, 0.664]]}}, "values": {"formation_energy_eV_per_atom": -1.559, "energy_above_hull_meV_per_atom": 103, "cohesive_energy_eV_per_atom": 4.17, "band_gap_eV": 0.98, "gap_is_direct": false, "least_direct_gap_eV": 1.03, "density_g_per_cm3": 4.45, "volume_Å3_per_atom": 16.92, "magnetic_order": "antiferromagnetic", "kind_of_order_is_decided_in_this_method": true, "net_moment_μB_per_formula_unit": 0.0, "formation_energy_with_spin_orbit_eV_per_atom": -1.552, "band_gap_with_spin_orbit_eV": 0.97, "dimensions_of_bonding": 3, "is_polar": false, "nearest_neighbours_Å": {"Cr–O": 1.87, "Te–O": 1.93, "Cs–O": 3.08}, "neighbours": {"Cs": "6 O at 3.08 Å [6 more O at 3.79 Å]", "Cr": "6 O at 1.87 Å [CrO₆ octahedron, angles 80 to 105°]", "Te": "6 O at 1.93 Å", "O": "1 Cr at 1.87 Å, 1 Te at 1.93 Å (Cr–O–Te 102°) and 1 Cs at 3.08 Å"}, "lowest_mixture_of_other_formulas": [{"formula": "Cs2CrTe3O12", "space_group": "R-3m", "share_of_atoms": 0.571, "formation_energy_eV_per_atom": -1.488, "structure_is_by_analogy": true}, {"formula": "CsCr3O8", "space_group": "C2/m", "share_of_atoms": 0.191, "formation_energy_eV_per_atom": -2.076, "structure_is_by_analogy": true}, {"formula": "Cs2Cr2O7", "space_group": "C2/c", "share_of_atoms": 0.175, "formation_energy_eV_per_atom": -2.046, "structure_is_by_analogy": true}, {"formula": "TeO3", "space_group": "R-3c", "share_of_atoms": 0.064, "formation_energy_eV_per_atom": -0.932, "structure_is_from": "the Materials Project"}], "energy_above_that_mixture_meV_per_atom": 103}, "notes_on_the_results": {"notes": ["Through its 6 O, Cr shares edges with 3 Te. Through its 6 O, Te shares edges with 3 Cr. That count leaves out Cs.", "The formation energy is relative to bcc Cs, antiferromagnetic bcc Cr, trigonal Te and O₂ molecules.", "The CsCr₃O₈ in the mixture lies 7 meV per atom below a measured form, which is in space group Pnma (COD 1542252).", "Without a U, the gap in r²SCAN of a compound with moments on an open d shell can be several times too narrow."]}, "run_times": {"relaxation_and_ground_state": ["The learned potential PET-OMat, first guess at the structure, which DFT may not use (9 atoms): 9 s on 4 vCPUs (Intel Xeon).", "r²SCAN single point, 10 runs: from 5 s (9 atoms, 100 k-points, spin-polarised, light settings) to 38 s (18 atoms, 48 k-points, spin-polarised, light settings) on 4 vCPUs, summing to 3.0 min.", "r²SCAN single point (18 atoms, 192 k-points, spin-polarised): 22 s on 16 vCPUs (Intel Xeon).", "r²SCAN relaxation (9 atoms, 150 k-points, spin-polarised, 7 steps): 16 s on 16 vCPUs (Intel Xeon).", "r²SCAN single point with band energies, 3 runs (18 atoms, spin-polarised): from 12 s (45 k-points, bands at 12 k-points) to 39 s (192 k-points, bands at 31 k-points) on 16 vCPUs, summing to 74 s.", "r²SCAN+SOC single point with band energies (18 atoms, 45 k-points, bands at 12 k-points): 37 s on 16 vCPUs (Intel Xeon).", "Together these used 52 vCPU-minutes."]}}